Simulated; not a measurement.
{"formula": "Sn3As2Te2S4", "space_group": "R-3m", "property": "one free layer's structure and bands, and the energy to peel it off the crystal", "method": {"name": "r²SCAN+rVV10, with HSE06 for the gap that is marked so", "program": "dft", "known_error": "In our tests its exfoliation energies lay within the wide scatter of measurements for three crystals and 35% under the one measurement for a fourth, the gaps of 11 monolayers were on average a fifth narrower than tunnelling spectra give on a substrate (which itself narrows them), and the ionisation energies of three dichalcogenides were within 0.15 eV of the usual values on a substrate, so that with the narrow gaps their affinities came out 0.4 to 0.6 eV too large, while wide-gap BN's ionisation energy was 1.5 eV too small. Those tests were all without HSE06."}, "notes": ["The layer's other figures leave out spin–orbit coupling.", "The shortest contact between the crystal's layers is Te–Te.", "The layer was relaxed with about 14 Å of vacuum between its images, keeping its symmetry, and wasn't tested for distortions or unstable vibrations. Its cell is converged to about 0.3% by its stress, with any steps made between relaxations in fixed cells.", "The space group and the ground state are the bulk crystal's, as are the sizes of the errors in the later notes, though their warnings about the method hold for the layer too.", "The remaining notes are on the crystal's structure and ground state.", "The ground state's two gaps alone don't show whether spin–orbit coupling has inverted the bands."], "caution": "Some of these results are doubtful; see the notes after them.", "values": {"exfoliation_energy_meV_per_Å2": 20.3, "exfoliation_energy_meV_per_atom": 26, "layer_band_gap_eV": 0.23, "layer_gap_is_direct": false, "layer_least_direct_gap_eV": 0.41, "layer_valence_top_at": "a point 0.1 of the way from Γ to K", "layer_conduction_bottom_at": "Γ", "layer_band_gap_hse06_eV": 0.35, "layer_band_gap_with_spin_orbit_eV": 0.17, "layer_ionisation_energy_eV": 4.31, "layer_electron_affinity_eV": 4.08, "layer_magnetic_order": "none", "layer_thickness_between_outermost_nuclei_Å": 16.48, "layer_strain_when_freed_percent": -0.2, "layer_spacing_in_the_crystal_Å": 19.67, "shortest_contact_between_layers_Å": 3.96}, "structure": {"free_layer": {"layer_group_in_its_standard_setting": "p-3m1", "cell": {"a": 3.991, "b": 3.991, "gamma": 120.0}, "columns": ["element", "x", "y", "height_Å"], "atoms": [["Sn", 0.3333, 0.6667, -3.445], ["Sn", 0.0, 0.0, 0.0], ["Sn", 0.6667, 0.3333, 3.445], ["As", 0.6667, 0.3333, -6.676], ["As", 0.3333, 0.6667, 6.676], ["Te", 0.3333, 0.6667, -8.242], ["Te", 0.6667, 0.3333, 8.242], ["S", 0.0, 0.0, -5.064], ["S", 0.6667, 0.3333, -1.704], ["S", 0.3333, 0.6667, 1.704], ["S", 0.0, 0.0, 5.064]], "relaxed_in": "r²SCAN+rVV10"}, "bulk_crystal": {"cell": {"a": 3.999, "c": 59.01}, "sites": [["Sn", "3a", 0, 0, 0], ["Sn", "6c", 0, 0, 0.2751], ["As", "6c", 0, 0, 0.4461], ["Te", "6c", 0, 0, 0.1939], ["S", "6c", 0, 0, 0.0856], ["S", "6c", 0, 0, 0.3622]], "relaxed_in": "r²SCAN+rVV10", "starting_structure": "a calculated one, made by putting other elements into a structure from the Materials Project or the Crystallography Open Database and relaxing it with the learned potential PET-OMat"}}, "ground_state": {"method": "r²SCAN+rVV10", "program": "dft", "energy_above_hull_meV_per_atom": 87, "magnetic_order": "none"}, "notes_on_the_results": {"notes": ["Where the edges lie is less sure than the gap, since other valleys may come close.", "In HSE06, by the DFT code, at the same positions and without spin–orbit coupling, the layer's gap is 0.35 eV, indirect by 0.18 eV. The crystal's gap in HSE06 is 0.23 eV.", "In the DFT code's r²SCAN+rVV10, the layer's gap is 0.17 eV with spin–orbit coupling and 0.24 eV without. The gaps alone don't show whether it has inverted the bands.", "The remaining notes are on the crystal's structure and ground state.", "In r²SCAN+rVV10, a gap as narrow as this crystal's is often half the real one, or less."]}, "run_times": {"this_property": ["r²SCAN+rVV10 single point, 2 runs (11 atoms, 128 k-points): 3 s each on one H100 GPU.", "r²SCAN+rVV10 single point, 3 runs (11 atoms): from 6 s (64 k-points, cell with vacuum) to 13 s (128 k-points) on 16 vCPUs (Intel Xeon), summing to 29 s.", "r²SCAN+rVV10 single point, 3 runs (11 atoms): from 8 s (128 k-points) to 11 s (49 k-points, cell with vacuum) on 4 vCPUs, summing to 30 s.", "r²SCAN+rVV10 relaxation in a fixed cell, 2 runs (11 atoms, 64 k-points, cell with vacuum): 6 s (6 steps) and 6 s (5 steps) on 16 vCPUs (AMD EPYC).", "r²SCAN+rVV10 relaxation in a fixed cell (11 atoms, 64 k-points, cell with vacuum, 5 steps): 21 s on 4 vCPUs (Intel Xeon 6975P-C).", "r²SCAN+rVV10 single point with band energies, 6 runs (11 atoms, 64 k-points, cell with vacuum): from 7 s (bands at 35 k-points) to 12 s (bands at 36 k-points) on 16 vCPUs (AMD EPYC), summing to 56 s.", "r²SCAN+rVV10 single point with band energies, 2 runs (11 atoms, 64 k-points, bands at 21 k-points, cell with vacuum): 17 to 22 s each on 4 vCPUs (AMD EPYC).", "HSE06 single point with band energies, 6 runs (11 atoms): from 26 s (64 k-points, bands at 3 k-points) to 63 s (49 k-points, bands at 14 k-points, cell with vacuum) on 16 vCPUs, summing to 4.2 min.", "r²SCAN+rVV10+SOC single point with band energies, 2 runs (11 atoms, 49 k-points, cell with vacuum): 13 s (with a search for the band edges over many further k-points) and 15 s (bands at 11 k-points) on 16 vCPUs (AMD EPYC).", "Together these used 1.8 vCPU-hours and 6 s of an H100."]}}